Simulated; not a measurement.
{"formula": "LaY3O6", "space_group": "C2", "property": "Seebeck coefficient against doping and temperature", "of": {"carriers": "electrons"}, "method": {"name": "Boltzmann equation at a constant relaxation time, on HSE06's bands with spin–orbit coupling, as our own script fitted them to its levels and r²SCAN's", "program": "The DFT code and BoltzTraP2 26.3.1", "known_error": "In our only tests with gaps over 1 eV in r²SCAN, on three oxides and TiCoSb, whose gaps reach 2.2 eV, it fell short of all 14 measured coefficients, typically by a third."}, "notes": ["BoltzTraP2 interpolated the bands from 146 k-points that symmetry leaves distinct, and misses further points near the edges by about 2 meV.", "Each mass is that of one parabolic band with as many electrons and the same conductivity or Seebeck coefficient.", "The values without an axis are for grains of all orientations side by side. In so low a symmetry the axes are the conductivity's principal ones, which are found anew at each doping and temperature.", "While one sign of carrier conducts, the coefficient depends on how the relaxation time changes with energy, and not on its length. The second set of values has scattering in proportion to the density of states, which in doped crystals missed measurements by more, nearly always falling short, and sometimes had the wrong sign.", "The highest power factor is sought among the dopings of 10¹⁷ to 10²¹ per cm³ that give the coefficient the carriers' own sign, and leave the Fermi level within 0.5 eV of the gap.", "Doping only moves the Fermi level in the static crystal's bands, which is crude at 10²¹ per cm³. Phonon drag and polarons are left out, and whether the crystal can be so doped or so heated isn't calculated.", "The remaining notes are on the crystal's structure and ground state.", "The gap in r²SCAN is typically 20 to 30% too narrow, by our tests."], "structure": {"cell": {"a": 15.293, "b": 10.789, "c": 10.785, "beta": 134.85}, "sites": [["La", "2a", 0, 0, 0], ["La", "2a", 0, 0.4939, 0], ["La", "4c", 0.03, 0.7764, 0.2831], ["Y", "2b", 0, 0.0609, 0.5], ["Y", "2b", 0, 0.5543, 0.5], ["Y", "4c", 0.0344, 0.2758, 0.7812], ["Y", "4c", 0.2415, 0.2789, 0.7386], ["Y", "4c", 0.2485, 0.5261, 0.9667], ["Y", "4c", 0.2487, 0.0262, 0.5339], ["Y", "4c", 0.2497, 0.2742, 0.249], ["O", "4c", 0.1056, 0.4049, 0.7045], ["O", "4c", 0.114, 0.1517, 0.0087], ["O", "4c", 0.1152, 0.1755, 0.4747], ["O", "4c", 0.1156, 0.9096, 0.5266], ["O", "4c", 0.1232, 0.3699, 0.2684], ["O", "4c", 0.1227, 0.6482, 0.2189], ["O", "4c", 0.123, 0.6698, 0.7568], ["O", "4c", 0.1317, 0.8761, 0.993], ["O", "4c", 0.1519, 0.1361, 0.7811], ["O", "4c", 0.1534, 0.6302, 0.5256], ["O", "4c", 0.1565, 0.4112, 0.0219], ["O", "4c", 0.1591, 0.9171, 0.2917]], "relaxed_in": "r²SCAN", "starting_structure": "a guess, made by putting other elements into another crystal's structure, and relaxing or resizing it with learned potentials"}, "values": {"net_doping_per_cm3": [1e+18, 1e+19, 1e+20, 1e+21], "seebeck_coefficient_microvolt_per_K": {"300 K": [-419, -228, -77, -10], "600 K": [-511, -315, -138, -15], "900 K": [-564, -367, -180, -26]}, "seebeck_coefficient_with_scattering_by_density_of_states_microvolt_per_K": {"300 K": [-367, -181, -46, 17], "600 K": [-457, -262, -92, 27], "900 K": [-508, -311, -127, 22]}, "seebeck_coefficient_by_axis_microvolt_per_K": {"best conducting": {"300 K": [-419, -228, -77, -12], "600 K": [-511, -315, -138, -18], "900 K": [-564, -367, -180, -29]}, "second": {"300 K": [-419, -228, -77, -10], "600 K": [-511, -315, -138, -16], "900 K": [-564, -367, -180, -28]}, "third": {"300 K": [-419, -228, -77, -8], "600 K": [-511, -315, -137, -11], "900 K": [-563, -366, -178, -21]}}, "conductivity_over_relaxation_time_1e18_per_ohm_m_s": {"300 K": [0.048, 0.48, 4.4, 27], "600 K": [0.045, 0.45, 4.2, 24], "900 K": [0.041, 0.41, 3.9, 21]}, "conductivity_over_relaxation_time_by_axis_1e18_per_ohm_m_s": {"best conducting": {"300 K": [0.049, 0.49, 4.5, 28], "600 K": [0.046, 0.45, 4.3, 25], "900 K": [0.042, 0.42, 3.9, 22]}, "second": {"300 K": [0.048, 0.48, 4.5, 28], "600 K": [0.045, 0.45, 4.2, 25], "900 K": [0.042, 0.41, 3.9, 22]}, "third": {"300 K": [0.047, 0.46, 4.3, 25], "600 K": [0.044, 0.43, 4.1, 22], "900 K": [0.04, 0.4, 3.7, 19]}}, "fermi_level_above_the_conduction_band_bottom_eV": {"300 K": [-0.06, 0.01, 0.13, 0.5], "600 K": [-0.18, -0.06, 0.11, 0.48], "900 K": [-0.32, -0.14, 0.07, 0.44]}, "conductivity_mass_in_electron_masses": {"300 K": [0.59, 0.59, 0.64, 1.0], "600 K": [0.63, 0.63, 0.67, 1.2], "900 K": [0.68, 0.69, 0.73, 1.3]}, "seebeck_mass_in_electron_masses": {"300 K": [0.56, 0.56, 0.58, 0.34], "600 K": [0.57, 0.57, 0.58, 0.25], "900 K": [0.58, 0.58, 0.58, 0.29]}, "highest_power_factor_over_relaxation_time_1e10_W_per_m_K2_s": {"300 K": 3.0, "600 K": 8.0, "900 K": 13}, "doping_at_that_power_factor_per_cm3": {"300 K": 4e+19, "600 K": 1e+20, "900 K": 1e+20}, "seebeck_coefficient_at_that_power_factor_microvolt_per_K": {"300 K": -135, "600 K": -140, "900 K": -157}, "gap_of_these_bands_eV": 5.17}, "ground_state": {"method": "r²SCAN", "program": "dft", "energy_above_hull_meV_per_atom": 22, "magnetic_order": "none"}, "notes_on_the_results": {"notes": ["The bands are r²SCAN's, corrected by a fit to HSE06's own levels at 36 k-points. Near the edges the fit misses a point that is left out of it by about 3 meV, on average.", "The bands have a gap of 5.17 eV, against a gap of 4.14 eV in r²SCAN with spin–orbit coupling. HSE06 places f bands only roughly, so these results would be unreliable if the narrow f bands of La lay near a band edge, which this calculation doesn't tell.", "Within 0.3 eV of their bottom, the conduction bands have minima at Γ (one valley)."]}, "run_times": {"this_property": ["r²SCAN+SOC single point with band energies, 8 runs (40 atoms, 24 k-points): from 57 s (bands at 4 k-points) to 2.6 min (bands at 38 k-points) on 16 vCPUs (AMD EPYC), summing to 15 min.", "Gaussian-process model of a hybrid's correction to the bands, 3 runs: 1 to 2 s each on 4 vCPUs (AMD EPYC), summing to 4 s.", "HSE06+SOC single point with band energies, 5 runs (40 atoms, 2×2×2 k-mesh, bands at 6 k-points, light settings): 4.3 to 7.4 min each on 32 vCPUs, summing to 26 min.", "BoltzTraP2, band interpolation and Boltzmann transport (40 atoms, 72 bands, 146 irreducible k-points): 7 s on 4 vCPUs (AMD EPYC).", "BoltzTraP2, band interpolation and search for valleys (40 atoms, 72 bands, 146 irreducible k-points): 2 s on 4 vCPUs (AMD EPYC).", "Together these used 18 vCPU-hours."]}}